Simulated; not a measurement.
{"formula": "CoPt7", "space_group": "Fm-3m", "property": "magnetocrystalline anisotropy and orbital moments", "method": {"name": "r²SCAN with spin–orbit coupling, by second variation with a local stand-in for r²SCAN's exchange–correlation kernel in the spins' response", "program": "dft", "known_error": "We haven't tested its orbital moments against measurements."}, "notes": ["Orbital moments are means over a site's atoms, within atomic spheres, in second variation, and positive where parallel to the atom's spin.", "The finest k-mesh has 343 points, with 76 empty bands and a smearing of 0.1 eV.", "An element's sites are numbered as they come in the structure.", "The remaining notes are on the crystal's structure and ground state.", "r²SCAN puts the magnetic metals Cr, Fe and Co too low in energy beside many of their compounds, so one that has been made can seem unstable, most of all where that element is among its competing phases.", "r²SCAN can give a metal moments that are too large, or that the real one lacks, and can choose the wrong order."], "values": {"anisotropy_constant_MJ_per_m3": null, "spin_magnetisation_T": 0.4, "orbital_moments_μB": {"spins along a": {"Co": 0.044, "Pt1": 0.027, "Pt2": 0.038}}}, "structure": {"cell": {"a": 7.821}, "sites": [["Co", "4a", 0, 0, 0], ["Pt", "4b", 0.5, 0.5, 0.5], ["Pt", "24d", 0, 0.25, 0.25]], "relaxed_in": "r²SCAN", "starting_structure": "a calculated one from the Alexandria database"}, "ground_state": {"method": "r²SCAN", "program": "dft", "energy_above_hull_meV_per_atom": 3, "magnetic_order": "ferromagnetic"}, "notes_on_the_results": {"notes": ["Spin–orbit coupling is added to the collinear state by second variation. In r²SCAN the spin moments within atomic spheres are Co 2.36, Pt1 0.24, Pt2 0.27 μB.", "The crystal and its order are cubic, so to second order in the coupling no direction is favoured. The fourth-order constant that is left isn't calculated. In a metal it is usually some hundredths of a MJ/m³, but can be much more where an atom has a large orbital moment."]}, "run_times": {"this_property": ["r²SCAN single point with force-theorem magnetic anisotropy (8 atoms, 7×7×7 k-mesh, spin-polarised): 39 s on 4 vCPUs (AMD EPYC)."]}}